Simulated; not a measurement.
{"formula": "Ti5VCo6", "space_group": "Immm", "property": "magnetic moments under pressure", "method": {"name": "r²SCAN, from cells of slightly less and more volume with the shape and atoms relaxed, at 0 K", "program": "dft", "known_error": "In our tests of r²SCAN on three strongly magnetic metals, the net moment's fall with pressure was within 12% of the measured one in two of them, but three times too small in YFe₂, and in 29 crystals whose d ln m/d ln V was 1 or more, another meta-GGA found no magnetic order in half, and typically differed by a factor of two in the rest."}, "notes": ["The remaining notes are on the crystal's structure and ground state.", "r²SCAN can give a metal moments that are too large, or that the real one lacks, and can choose the wrong order."], "structure": {"cell": {"a": 4.2, "b": 5.96, "c": 12.58}, "sites": [["Ti", "2a", 0, 0, 0], ["Ti", "4i", 0, 0, 0.3399], ["Ti", "4j", 0.5, 0, 0.1683], ["V", "2d", 0.5, 0, 0.5], ["Co", "4h", 0, 0.2572, 0.5], ["Co", "8l", 0, 0.2471, 0.168]], "relaxed_in": "r²SCAN", "starting_structure": "a calculated one from the Alexandria database"}, "values": {"log_moment_slope_with_log_volume": 1.67, "hydrostatic_bulk_modulus_GPa": 167}, "ground_state": {"method": "r²SCAN", "program": "dft", "energy_above_hull_meV_per_atom": 0, "magnetic_order": "ferromagnetic"}, "notes_on_the_results": {"notes": ["With 2% less and more volume (steps of 0.02 in ln V), and the shape and atoms relaxed, in the same magnetic order, the pressure changes by +3.49 and −3.19 GPa, which is a bulk modulus of 167 GPa. Each 1% of volume changes a by 0.34%, b by 0.32% and c by 0.34%.", "The integral of the spin density's size, which is 1.05 μB per atom, changes by −3.28% when squeezed and by +3.38% when stretched, so d ln m/d ln V is 1.67. The net moment changes by −0.013 and +0.009 μB per formula unit."]}, "run_times": {"this_property": ["r²SCAN relaxation in a fixed cell, 6 runs (12 atoms, 540 k-points, spin-polarised): from 26 s (1 step) to 52 s (3 steps) on 16 vCPUs (Intel Xeon), summing to 4.2 min."]}}